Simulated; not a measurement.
{"formula": "LiLuP2S6", "space_group": "C2/c", "property": "spin–orbit splittings at the band edges", "method": {"name": "r²SCAN with spin–orbit coupling", "program": "dft", "known_error": "In our tests on 11 semiconductors with no atom heavier than tellurium, r²SCAN's split-off energies were typically 5% under the measured ones (in Carrier and Wei, arXiv:cond-mat/0403409), while its gaps are usually too narrow, and its spin splittings have had only one test against measurement (Sakano et al., arXiv:1205.3005)."}, "notes": ["The bands, and so the gap, were made self-consistent with spin–orbit coupling, with no atom moved.", "The crystal has an inversion, which with time reversal keeps every level twofold, so no band's spins are split.", "Coordinates of k are in the reciprocal axes of the conventional cell.", "The remaining notes are on the crystal's structure and ground state.", "The gap in r²SCAN+rVV10 is typically 20 to 30% too narrow, by our tests."], "structure": {"cell": {"a": 7.022, "b": 10.938, "c": 11.721, "beta": 94.63}, "sites": [["Li", "4e", 0, 0.1431, 0.25], ["Lu", "4e", 0, 0.505, 0.25], ["P", "8f", 0.1459, 0.1733, 0.7191], ["S", "8f", 0.1621, 0.3268, 0.6231], ["S", "8f", 0.1683, 0.0202, 0.6232], ["S", "8f", 0.1711, 0.3265, 0.1372]], "relaxed_in": "r²SCAN+rVV10", "starting_structure": "a guess, made by putting other elements into another crystal's structure, and relaxing or resizing it with learned potentials"}, "values": {"r²SCAN_gap_without_the_coupling_eV": 3.16, "r²SCAN_gap_with_the_coupling_eV": 3.16, "valence_top_at": "zone-boundary point k = (0.5, 0.5, 0)", "conduction_bottom_at": "near k = (0.06, 1, −0.5)", "valence_spin_splitting_meV": 0, "valence_spin_splitting_coefficient_α_eV_Å": 0, "conduction_spin_splitting_meV": 0, "conduction_spin_splitting_coefficient_α_eV_Å": 0}, "ground_state": {"method": "r²SCAN+rVV10", "program": "dft", "energy_above_hull_meV_per_atom": 0, "magnetic_order": "none"}, "notes_on_the_results": {"notes": ["Without the coupling, neither edge is a threefold level that lies clear of the other bands, so no split-off energy is given."]}, "run_times": {"this_property": ["r²SCAN single point (20 atoms, 24 k-points): 13 s on 4 vCPUs (Intel Xeon).", "r²SCAN single point (20 atoms, 108 k-points): 7 s on 16 vCPUs (AMD EPYC).", "r²SCAN single point with band energies, 3 runs (20 atoms, 24 k-points): from 9 s (bands at 55 k-points) to 22 s (bands at 47 k-points) on 16 vCPUs, summing to 47 s.", "r²SCAN single point with band energies, 2 runs (20 atoms, 24 k-points): 13 s (bands at 5 k-points) and 17 s (bands at 10 k-points) on 4 vCPUs (Intel Xeon).", "r²SCAN+SOC single point with band energies (20 atoms, 24 k-points, with a search for the band edges over many further k-points): 28 s on 16 vCPUs (Intel Xeon).", "Together these used 25 vCPU-minutes."]}}